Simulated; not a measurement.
{"fragment": "Rh(CH2CHCCH2)Cp", "formula": "RhC9H10", "abbreviations": {"Cp": "cyclopentadienyl, C5H5"}, "face": "Rh(111)", "about": "Part of a network of reactions for the thermal atomic layer deposition of Rh on itself. The slab was cut from the crystal at rev-vdW-DF2's lattice (a = 3.811 Å), and is 6.6 Å thick, with its lowest 50% of atoms held. In rev-vdW-DF2's tests of this slab with Cl, CO and an adatom, a finer k-mesh than the energies' moved an energy of adsorption by up to 0.01 eV (0.6%), a wider cell (where the site was the same) by 0.04 eV (2.1%), and more held layers by 0.06 eV (3.0%), where the percentages are of those energies' mean size. The clean slab has no moment in rev-vdW-DF2, but r²SCAN+rVV10 has a magnetic state that is 3 meV an atom lower, which isn't used.", "method": "Plane-wave PAW DFT. rev-vdW-DF2 made the structures and vibrations, from starts that learned potentials proposed, and r²SCAN+rVV10, optB88-vdW and RPBE are single points on those structures. optB88-vdW is close kin to rev-vdW-DF2, so their agreement shows little, and RPBE has no dispersion, so it binds large fragments too weakly. A star marks what is adsorbed. Each fragment is alone in its cell on a clean face, where a film that grows is crowded and rough. Energies are electronic, with no zero-point energy unless they say so. The slab is Rh100, with its lowest 50 atoms held, in a cell of 1.57 nm² by 25 Å, with a dipole correction. Its k-mesh is 2×2 shifted for structures and 3×3 for energies, which are extrapolated from a Gaussian smearing of 0.2 eV. Each energy had a search for lower electronic states. rev-vdW-DF2's also tested for a magnet, and the other methods have spin only where it found one. Free molecules and solids were relaxed in rev-vdW-DF2 too, in cells and meshes of their own, and each method has one cutoff for them and the slab. Atoms count as bonded within 1.22 times the sum of their covalent radii plus 0.1 Å, and hollows of different stacking aren't told apart. Wavenumbers are with the slab held still, so by the reduced mass the stretch of a bond to one of its atoms is too low, by up to about half where that atom is much the lighter.", "search": "The learned potential PET-MAD relaxed 112 starts, which were made by docking it at random sites. It then tried 96 changes to the lowest. Another learned potential relaxed 144 more starts. DFT relaxed 4 of the proposed structures.", "known_errors": ["Against 9 binding energies of H, O and small molecules on Ru, Rh and Ir, derived from measurements, the mean absolute error was 0.33 eV (29% of the mean size) in rev-vdW-DF2, 0.49 (43%) in r²SCAN+rVV10, 0.33 (29%) in optB88-vdW and 0.29 (25%) in RPBE. In rev-vdW-DF2, all of them were too strong. RPBE's error is mostly that of NH₃ and two alkanes, which it binds too weakly or not at all. In rev-vdW-DF2, 7 differences between them of over 0.2 eV (0.61 on average) were 25% off, and 100% had the right sign. So rev-vdW-DF2 missed our pass mark (0.2 eV and 25%, with differences under 50% off and 85% right in sign). Trends between faces are barely tested. No measured case had a halogen, a precursor or a large ligand, or was on Mo or a compound.", "In all 26 whole reactions that were checked against tabulated enthalpies (of metal halides, carbonyls and RuO₄), all four methods put the way from the gaseous precursor to the film too far uphill, by a mean 1.6 to 1.9 eV a molecule (47% to 57% of the mean size). Their spread doesn't show this error, and how it's shared among the steps is unknown.", "A random 75 early fragments were searched again, about three times as hard and from another seed. In rev-vdW-DF2 that found a state over 0.1 eV lower (3% of a mean formation energy) in 6 of them, by at most 0.8 eV. The larger ones among them had had about 50 to 65 starts on PET-MAD, where later ones have 112."], "first_starts_that_became_something_else_on_PET-MAD": {"RhH(cyclo[CCHCHCHCH])(CH2CHCCH2)*": 2, "Rh(cyclo[CCHCHCHCH])(CH2CHCCH2)* + H*": 2, "Rh(cyclo[CH(C(CH2)(CHCH2))CHCHCHCH])*": 1}, "formation_energy_eV": {"reaction": "Rh(solid) + 9 CH4(g) → Rh(CH2CHCCH2)(Cp)* + 13 H2(g)", "rev-vdW-DF2": 7.96, "r²SCAN+rVV10": 8.83, "optB88-vdW": 7.97, "RPBE": 10.96, "range": "3.00 eV, 34% of their mean size (0.87 eV without RPBE)", "signs": "agree"}, "in_rev-vdW-DF2": {"bonded": "Rh to 3 Rh; C to 1 Rh (×3); C to 2 Rh", "bonds_to_the_slab_Å": {"Rh1–Rh(s)": [2.57, 2.6, 2.72], "C2–Rh(s)": [2.11], "C5–Rh(s)": [2.2, 2.53], "C6–Rh(s)": [2.21], "C8–Rh(s)": [2.12]}, "own_bonds_Å": {"Rh1–C5": 2.12, "C2–C5": 1.46, "C5–C6": 1.47, "C6–C8": 1.46, "Rh1–C11": 2.22, "Rh1–C13": 2.22, "C11–C13": 1.43, "Rh1–C15": 2.22, "C13–C15": 1.44, "Rh1–C17": 2.25, "C15–C17": 1.43, "Rh1–C19": 2.25, "C11–C19": 1.43, "C17–C19": 1.43}, "bader_charge_e": -0.03, "bader_charges_e": {"Rh1": 0.35, "C2": -0.11, "C5": -0.21, "C6": -0.1, "C8": -0.1, "C11": -0.07, "C13": -0.08, "C15": -0.08, "C17": -0.08, "C19": -0.08}, "work_function_eV": {"clean": 5.42, "with_it": 4.43}, "d_band_centre_of_the_bonded_atoms_when_clean_eV": -1.77, "largest_move_of_a_slab_atom_Å": 0.11, "wavenumbers_cm-1": "41 47 69 86 108 122 147 182 272 300 311 328 347 362 410 451 500 525 546 552 667 687 751 783 798 799 804 820 868 883 886 918 944 987 990 1013 1036 1038 1091 1098 1119 1154 1243 1310 1326 1328 1387 1398 1401 1407 2915 2949 2955 3038 3055 3128 3133 3140 3149 3156", "poses_and_their_eV_above_it_on_the_structures_mesh": [["Rh to 3 Rh; C to 1 Rh (×3); C to 2 Rh", 0.0], ["Rh to 3 Rh; C to 1 Rh (×3); C to 2 Rh", 0.08], ["Rh to 3 Rh; C to 1 Rh (×4)", 0.08]], "structure_Å": "Rh1 0.00 0.00 2.14; C2 0.03 -3.00 2.16; H3 1.04 -2.75 2.51; H4 -0.38 -3.91 2.62; C5 -0.90 -1.91 1.92; C6 -2.33 -2.25 2.08; H7 -2.53 -3.20 2.61; C8 -3.38 -1.24 2.14; H9 -3.07 -0.24 2.47; H10 -4.31 -1.58 2.63; C11 -0.44 -0.05 4.31; H12 -1.09 -0.80 4.76; C13 0.97 -0.17 4.12; H14 1.59 -1.01 4.40; C15 1.43 1.04 3.49; H16 2.45 1.26 3.19; C17 0.30 1.90 3.31; H18 0.32 2.89 2.86; C19 -0.86 1.23 3.82; H20 -1.87 1.62 3.82; Rh(s) -1.15 -0.86 0.01; Rh(s) 1.54 -0.86 0.07; Rh(s) 0.18 1.49 0.01; Rh(s) 0.18 -3.24 0.07; Rh(s) -2.54 -3.20 0.10; Rh(s) -3.88 -0.88 0.11"}, "run_times": ["a search for a fragment's poses with the learned potential PET-MAD (120 atoms): 2,382 s on 16 vCPUs (Intel Xeon).", "relaxations with a learned potential, and not DFT (120 atoms): 33 s on one shared H100.", "rev-vdW-DF2 relaxation of a slab, 5 runs (100 to 120 atoms): 59 to 1,057 s each on 16 vCPUs (AMD EPYC, Intel Xeon).", "rev-vdW-DF2 single point on a slab, with a search for lower electronic states, 3 runs (100 to 120 atoms): 37 to 2,657 s each on 16 vCPUs (AMD EPYC, Intel Xeon).", "r²SCAN+rVV10 single point on a slab, with a search for lower electronic states, 2 runs (100 to 120 atoms): 352 to 796 s each on 16 vCPUs (AMD EPYC, Intel Xeon).", "optB88-vdW single point on a slab, with a search for lower electronic states, 2 runs (100 to 120 atoms): 75 to 261 s each on 16 vCPUs (AMD EPYC, Intel Xeon).", "RPBE single point on a slab, with a search for lower electronic states, 2 runs (100 to 120 atoms): 57 to 251 s each on 16 vCPUs (AMD EPYC, Intel Xeon).", "rev-vdW-DF2 force constants of an adsorbate by finite differences in the DFT code, 4 runs (120 atoms): 1,434 to 2,220 s each on 16 vCPUs (Intel Xeon)."]}